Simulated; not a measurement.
{"formula": "Sr2Zn3Ge", "space_group": "Pmm2", "property": "plasma frequency and Fermi velocity", "method": {"name": "r²SCAN", "program": "The DFT code and BoltzTraP2 26.3.1", "known_error": "In our tests on 28 metals, its plasma frequencies missed the measured ones by 13% in the median and were mostly too high, most of all in the magnets Fe and FeSn, at 1.7 and 2.6 times the measured."}, "notes": ["BoltzTraP2 interpolated the bands from 594 irreducible k-points. The sums over the Fermi surface are at 300 K, without spin–orbit coupling. The plasma frequency is Drude's, unscreened. All electrons are taken to have one mean free path λ, which isn't calculated. Correlations that make electrons heavier are left out."], "values": {"plasma_frequency_eV": 3.95, "rms_fermi_velocity_1e5_m_per_s": 5.58, "resistivity_times_mean_free_path_1e-16_ohm_m2": 19.1, "lowest_plasma_frequency_eV": 3.64, "highest_plasma_frequency_eV": 4.18, "resistivity_times_mean_free_path_along_best_axis_1e-16_ohm_m2": 17.3, "resistivity_times_mean_free_path_along_worst_axis_1e-16_ohm_m2": 20.4}, "structure": {"cell": {"a": 4.313, "b": 4.536, "c": 7.672}, "sites": [["Sr", "1a", 0, 0, 0], ["Sr", "1c", 0.5, 0, 0.4824], ["Zn", "1b", 0, 0.5, 0.3207], ["Zn", "1b", 0, 0.5, 0.6526], ["Zn", "1d", 0.5, 0.5, 0.8296], ["Ge", "1d", 0.5, 0.5, 0.1565]], "relaxed_in": "r²SCAN", "starting_structure": "a calculated one from the Alexandria database"}, "ground_state": {"method": "r²SCAN", "program": "dft", "energy_above_hull_meV_per_atom": 36, "magnetic_order": "none"}, "notes_on_the_results": {"notes": ["The plasma frequency is 4.18 eV along c, 4.02 along a and 3.64 along b, with a root mean square of 3.95. On their own k-mesh, these sums have 0.48 states per eV and atom at the Fermi level.", "The resistivity times λ is 17.3 × 10⁻¹⁶ Ω m² along a, 20.0 along b and 20.4 along c, with a harmonic mean of 19.1."]}, "run_times": {"this_property": ["r²SCAN single point with band energies (6 atoms, 320 k-points, bands at 100 k-points): 19 s on 4 vCPUs (AMD EPYC).", "r²SCAN single point with band energies, 4 runs (6 atoms, 320 k-points): from 9 s (bands at 234 k-points) to 16 s (bands at 594 k-points) on 16 vCPUs (AMD EPYC), summing to 52 s.", "BoltzTraP2, band interpolation and Boltzmann transport, 3 runs (6 atoms, 5 bands): from 7 s (100 irreducible k-points) to 12 s (594 irreducible k-points) on 4 vCPUs (AMD EPYC), summing to 29 s.", "Together these used 17 vCPU-minutes."]}}